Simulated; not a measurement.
{"material": "amorphous Hf₄₆La₃₉Zr₁₅ oxide", "nominal_atomic_percent": {"Hf": 16.4, "La": 13.9, "O": 64.35, "Zr": 5.35}, "how_its_cells_were_made": "The learned potential PET-MAD-S 1.6 cooled 6 melts of about 100 atoms (starting temperature 4400 to 4500 K) at 96 to 99 K/ps, with its pressure corrected to DFT's, to 45% of their starting temperature, and then to 300 K in a few ps. VASP, in r²SCAN+rVV10 without spin, then relaxed each glass's atoms and volume at 0 K. Springs kept the hot anions from pairing. So fast a quench leaves more disorder than a real glass has, and the composition may really crystallise or unmix.", "cell": "Number 4 of 6. One cell's values scatter about the glass's.", "atoms_in_the_cell": {"Hf": 17, "La": 14, "O": 65, "Zr": 5}, "structure": {"method": "A learned potential's quench, last relaxed in r²SCAN+rVV10 by our DFT code.", "cubic_cell_side_angstrom": 11.173, "positions_angstrom": {"Hf": [[10.8, 2.86, 7.86], [4.43, 2.56, 10.81], [6.21, 10.86, 10.97], [5.63, 5.97, 5.34], [1.88, 0.4, 9.42], [11.02, 6.72, 2.29], [0.4, 9.08, 4.65], [8.72, 9.73, 2.33], [11.02, 8.7, 7.98], [5.72, 9.87, 4.82], [3.04, 7.71, 3.38], [2.7, 5.85, 0.85], [3.55, 3.65, 7.21], [10.78, 0.91, 2.77], [8.47, 7.34, 4.39], [6.22, 2.31, 4.49], [4.7, 0.36, 7.53]], "La": [[9.39, 0.15, 9.7], [3.48, 10.97, 2.0], [5.43, 5.76, 9.31], [9.02, 6.1, 10.7], [9.18, 0.36, 5.9], [3.35, 3.77, 3.2], [9.28, 3.76, 3.73], [6.13, 7.58, 1.68], [0.03, 3.42, 0.24], [3.29, 8.21, 6.82], [2.0, 0.95, 5.37], [0.96, 5.16, 5.35], [6.95, 2.95, 8.2], [7.28, 8.68, 7.79]], "O": [[5.13, 2.14, 6.54], [7.34, 9.99, 9.59], [6.86, 6.71, 10.87], [9.72, 2.29, 1.69], [0.23, 1.74, 9.53], [10.54, 4.82, 8.93], [3.15, 1.57, 3.38], [9.84, 8.45, 5.53], [5.44, 4.81, 7.0], [10.78, 8.9, 2.73], [7.81, 5.13, 8.56], [8.98, 0.24, 3.4], [10.74, 7.6, 0.4], [1.33, 5.27, 10.66], [5.47, 1.03, 9.34], [8.95, 1.91, 8.06], [1.72, 7.85, 8.93], [6.79, 6.33, 3.75], [2.58, 3.44, 5.42], [7.8, 6.43, 6.14], [2.69, 1.51, 10.77], [9.47, 10.04, 7.68], [0.06, 1.43, 6.64], [5.27, 4.1, 4.43], [1.12, 9.38, 6.58], [10.02, 6.01, 4.06], [8.61, 7.64, 2.3], [5.78, 0.47, 3.95], [1.41, 5.21, 2.4], [1.47, 3.86, 7.75], [0.14, 2.54, 3.82], [7.21, 3.0, 2.8], [0.21, 6.63, 7.13], [3.06, 5.74, 7.59], [9.01, 3.62, 10.75], [1.08, 0.03, 1.79], [9.4, 7.5, 8.59], [2.25, 10.04, 10.98], [9.9, 10.49, 0.83], [7.58, 9.22, 4.18], [5.6, 8.03, 5.91], [0.04, 11.05, 4.53], [5.18, 1.16, 0.91], [2.3, 9.55, 3.96], [7.88, 2.44, 5.47], [4.78, 9.45, 0.22], [6.27, 3.53, 10.75], [7.07, 9.83, 1.34], [7.77, 0.99, 11.14], [10.01, 5.15, 1.54], [4.93, 8.08, 8.61], [0.24, 10.04, 9.56], [4.0, 10.44, 5.95], [4.7, 8.95, 3.25], [4.24, 3.6, 9.09], [3.77, 6.77, 10.64], [3.64, 6.51, 4.94], [2.87, 1.44, 7.74], [1.89, 7.76, 1.57], [6.52, 10.69, 6.69], [4.11, 6.34, 2.26], [3.37, 10.27, 8.62], [10.11, 4.2, 6.3], [1.15, 7.21, 4.17], [3.55, 3.98, 0.8]], "Zr": [[0.47, 9.42, 0.68], [1.33, 5.76, 8.7], [7.73, 2.73, 0.8], [3.51, 8.69, 10.03], [9.32, 5.77, 7.4]]}}, "density": {"method": "The volume that VASP's r²SCAN+rVV10 gave after the learned potential's quench.", "known_error": "It was 4% from the measured density (root mean square) in 45 oxide glasses and dense films.", "g_per_cm3": 7.71}, "thermal_conductivity": {"method": "Calculated by the harmonic theory of Allen and Feldman, in r²SCAN+rVV10 without spin, by our plane-wave PAW DFT code. That relaxed the cell's atoms again at its volume, to 0.003 eV/Å, and found its force constants by perturbation theory, at 500 eV and Γ. They were interpolated to 4×4×4 wavevectors, with the long-ranged forces of the Born charges. A mode's diffusivity sums its couplings to the others by the heat flux, and we gave that sum's delta function a Gaussian's standard deviation of 0.97 meV, which is four spacings of the lower half of the modes. The modes have Bose–Einstein statistics, and the structure is frozen at every temperature. Anharmonicity, the long free paths of sound waves, any electrons' heat and a film's interfaces are left out.", "known_error": "It usually reads low, and it failed its check on films. For about 55 bulk oxide glasses at room temperature, it gave a median 0.8 of the measured value, and 0.65 to 1.1 for eight in ten. About a quarter of those were measured as diffusivities, which we multiplied by our own heat capacities. For 19 oxide and nitride films the median was 0.8 too, but that range was 0.5 to 1.6, and it predicted the changes between one laboratory's films no better than assuming none. In–Zn and In–Ga–Zn oxides read 0.45 to 0.75, and no oxide of Hf or Zr could be checked. Other temperatures are nearly unchecked, and the cold values can be much lower still, as Si₃N₄'s was at 100 K.", "cautions": ["Some of these results are doubtful; see the notes after them."], "at_300_k_w_per_m_k": 0.797, "along_x_y_and_z_at_300_k_w_per_m_k": [0.841, 0.766, 0.785], "by_temperature_w_per_m_k": {"100 K": 0.428, "150 K": 0.574, "200 K": 0.678, "250 K": 0.749, "300 K": 0.797, "400 K": 0.856, "500 K": 0.887, "600 K": 0.905}, "notes_on_the_results": {"cautions": ["In this cell, some interpolated modes away from Γ are imaginary, and are left out."]}}, "dielectric_response": {"method": "Perturbation theory in r²SCAN+rVV10 by our DFT code, on a shifted 2×2×2 mesh, with the ions' part from the harmonic modes at Γ. One soft mode can dominate that part in a cell.", "known_error": "These weren't themselves checked against measurements. In 356 oxide cells both constants were a median 2% above those of a method in VASP, whose static constant erred by about 25% against measured oxides. That one was 1.6 to 1.8 times too high for five of nine films with much La or Zr, and only 0.4 to 0.6 of the four highest measured constants, those of Nb₂O₅, SrTa₂O₆, LaLuO₃ and a bismuth borate.", "electronic_dielectric_constant": 4.41, "static_dielectric_constant": 26.9, "mean_born_charges_e": {"Hf": 4.96, "La": 4.25, "O": -2.59, "Zr": 4.97}}, "run_times": ["r²SCAN+rVV10 relaxation, perturbation theory with a field and Allen–Feldman sums in our DFT code (101 atoms): 934 s on 16 vCPUs (AMD EPYC)."]}